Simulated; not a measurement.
{"conductor": "Mo (bcc)", "boundary": "Σ5 (310)[001] symmetric tilt boundary", "disorientation_deg": 36.9, "guest": "Ni", "series": ["The resistance that guests add to the Σ5 (310)[001] symmetric tilt boundary of Mo (bcc)", "The resistance that Ni adds to conductors' grain boundaries"], "method": "Landauer transmission at zero bias between two semi-infinite perfect crystals, from plane-wave PAW DFT in our DFT code, in r²SCAN, PBEsol and LAK (the meta-GGA of Lebeda, Aschebrock and Kümmel), all on one structure. The junction's potential comes from a slab of 49 atoms, with about 15 Å or more of each crystal, k-points that span 38 Å or more, a Gaussian smearing of 0.1 eV and no search for lower electronic states. The program then solved that slab again with Fermi–Dirac occupations at 300 K, on k-points that it chose for an error of 1% in the resistance (760 inequivalent ones in r²SCAN, where the table of runs counts the first run's). Each crystal's potential comes from a bulk run of its own. The plane waves fade out smoothly around 480 eV in r²SCAN, 360 eV in PBEsol and 570 eV in LAK. The conductance per area, G, is averaged over the electrons' energies at 300 K, with the atoms at rest, and is summed over 1,669 inequivalent k-points in r²SCAN, which the program refined. With G₁ and G₂ the perfect crystals' ballistic conductances, the specific resistance is 1/G − (1/G₁ + 1/G₂)/2, a formula that takes the arriving electrons' directions to be randomised. 1 fΩ m² is 10⁻¹⁵ Ω m². Those sizes and methods are of the cell with 6.37 guests per nm². The clean boundary has the same cutoffs, in its own repeat.", "structure_found_by": "The clean boundary is flat, ordered and at 0 K. 1,734 trials on interatomic potentials, ranked by the learned potential PET-MAD, proposed its forms. r²SCAN relaxed the best in a periodic bicrystal, whose boundaries are about 13 Å apart, and this is the lowest that ended soundly, or the simplest that ties with it. It was then set between two perfect crystals at r²SCAN's lattice, which were held at the offset of that bicrystal's grains, and r²SCAN relaxed the 19 Å between them again, in a slab with about 7 Å or more of each. At 1.27 guests per nm², a learned potential proposed the guest's sites, r²SCAN relaxed 6 of them, and the lowest sound one was taken. Each denser cell starts from that site in a smaller repeat, with no new search, so it needn't be the lowest form at its coverage, and whether it would form wasn't calculated. Every cell was relaxed as a bicrystal with guests at one of its two boundaries, whose grains could part and slide, and then between perfect crystals as the clean one was. The guests are an ordered array, and not a random one. The dilute guest had no moment over 0.1 μB, so no cell has spin.", "tests": "On 15 ordered grain boundaries in 11 conductors, 25 Å of each crystal in the slab changed the resistance by at most 0.5%. Relaxing a region about 10 Å thicker around each of those boundaries changed its resistance by at most 2%. As a second code, SIESTA with TBtrans repeated 200 of our smaller ordered boundaries in PBEsol, on the same structures and by the same formula. Of those, 95 had a guest, and 183 were drawn at random. It gave no result on 2 more. Our DFT code's whole resistance differed from SIESTA's by a median 1.3%, and by at most 20%. In seven null tests, in which the guest was the host's own atom in a shaken supercell, the resistance came within 1.5% of the clean boundary's, and our margin for a real change is twice that. Without the refined run, what the guests add in the main method moved by a median 0.2% of the clean boundary's resistance, and by at most 3%, in 51 cells of 19 cases. A null test at copper's coherent twin was then 3.6% off, so without that run the margin is 7% at a boundary that reflects under a tenth.", "lab_check": "We found no usable measurement of what a known amount of an impurity adds to a boundary's resistance. On elemental metals' clean boundaries this method missed its lab check, as in earlier studies, since real polycrystals resisted up to several times as much.", "the_dilute_site": {"about": "In r²SCAN, PBEsol and RPBE, on r²SCAN's structures, scaled to each method's lattice, at a fixed length and at 0 K. A negative energy favours the boundary over the guest's lowest site in the bulk. In 20 tests, twice the area moved such an energy by about 0.04 eV on average (3 to 6% of the mean size), and by 0.2 eV at most. The lab check above isn't of these energies.", "sort": "in place of Mo", "distance_from_the_boundary's_plane_A": 1.35, "segregation_energy_eV": {"r²SCAN": -0.75, "PBEsol": -0.72, "RPBE": -0.67}}, "by_coverage": [{"guests_per_nm2": 1.27, "guests'_spacing_along_their_rows_and_between_those_A": [9.3, 8.4], "doubts": ["Some of these results are doubtful; see the notes after them."], "results": {"r²SCAN": {"specific_resistance_fOhm_m2": 0.765, "conductance_per_fOhm_m2": 0.633, "perfect_crystal's_ballistic_conductance_per_fOhm_m2": 1.23, "percent_of_channels_reflected": 48.4, "program's_estimate_of_the_k_sum's_error_in_the_conductance_percent": 0.8}, "PBEsol": {"specific_resistance_fOhm_m2": 0.732, "conductance_per_fOhm_m2": 0.657, "perfect_crystal's_ballistic_conductance_per_fOhm_m2": 1.27, "percent_of_channels_reflected": 48.1, "program's_estimate_of_the_k_sum's_error_in_the_conductance_percent": 0.8}, "LAK": {"specific_resistance_fOhm_m2": 0.803, "conductance_per_fOhm_m2": 0.6065, "perfect_crystal's_ballistic_conductance_per_fOhm_m2": 1.18, "percent_of_channels_reflected": 48.7, "program's_estimate_of_the_k_sum's_error_in_the_conductance_percent": 0.7}}, "clean_boundary's_specific_resistance_fOhm_m2": {"r²SCAN": 0.666, "PBEsol": 0.636, "LAK": 0.703}, "added_resistance_fOhm_m2": {"r²SCAN": 0.099, "PBEsol": 0.095, "LAK": 0.1}, "added_as_percent_of_the_clean": {"r²SCAN": 15, "PBEsol": 15, "LAK": 14}, "agreement": "All 3 methods with a value have it raise the resistance, by 14% to 15%.", "in_r²SCAN": {"guest's_neighbours_within_1.25_times_its_shortest_bonds_A": {"Mo": [2.5, 2.5, 2.6, 2.65, 2.69, 2.73, 2.88, 2.89, 2.93, 2.95]}, "widening_over_the_clean_boundary_A": -0.05, "grains'_slide_from_the_start_A": 0.09, "largest_change_in_a_distance_under_3.5_A_from_the_start_A": 0.04, "guest's_Bader_charge_e": -0.59}, "notes_on_the_results": {"doubts": ["In r²SCAN and LAK this cell or the clean one lacks the second, refined self-consistent run, so their difference is less sure."]}}, {"guests_per_nm2": 3.19, "guests'_spacing_along_their_rows_and_between_those_A": [5.2, 6.0], "doubts": ["Some of these results are doubtful; see the notes after them."], "results": {"r²SCAN": {"specific_resistance_fOhm_m2": 0.852, "conductance_per_fOhm_m2": 0.6002, "perfect_crystal's_ballistic_conductance_per_fOhm_m2": 1.23, "percent_of_channels_reflected": 51.1, "program's_estimate_of_the_k_sum's_error_in_the_conductance_percent": 0.7}, "PBEsol": {"specific_resistance_fOhm_m2": 0.826, "conductance_per_fOhm_m2": 0.6189, "perfect_crystal's_ballistic_conductance_per_fOhm_m2": 1.27, "percent_of_channels_reflected": 51.1, "program's_estimate_of_the_k_sum's_error_in_the_conductance_percent": 0.8}, "LAK": {"specific_resistance_fOhm_m2": 0.885, "conductance_per_fOhm_m2": 0.5782, "perfect_crystal's_ballistic_conductance_per_fOhm_m2": 1.18, "percent_of_channels_reflected": 51.2, "program's_estimate_of_the_k_sum's_error_in_the_conductance_percent": 0.8}}, "clean_boundary's_specific_resistance_fOhm_m2": {"r²SCAN": 0.666, "PBEsol": 0.636, "LAK": 0.703}, "added_resistance_fOhm_m2": {"r²SCAN": 0.185, "PBEsol": 0.19, "LAK": 0.182}, "added_as_percent_of_the_clean": {"r²SCAN": 28, "PBEsol": 30, "LAK": 26}, "agreement": "All 3 methods with a value have it raise the resistance, by 26% to 30%.", "in_r²SCAN": {"guest's_neighbours_within_1.25_times_its_shortest_bonds_A": {"Mo": [2.43, 2.5, 2.54, 2.62, 2.63, 2.67, 2.73, 2.76, 2.77, 2.87]}, "widening_over_the_clean_boundary_A": -0.18, "grains'_slide_from_the_start_A": 0.54, "largest_change_in_a_distance_under_3.5_A_from_the_start_A": 0.42, "guest's_Bader_charge_e": -0.7}, "notes_on_the_results": {"doubts": ["From its start at the searched site the grains slid by 0.5 Å, and neighbours' distances changed by up to 0.4 Å. So the boundary has changed its form, and the added resistance includes that."]}}, {"guests_per_nm2": 6.37, "guests'_spacing_along_their_rows_and_between_those_A": [3.2, 5.0], "doubts": ["Some of these results are doubtful; see the notes after them."], "results": {"r²SCAN": {"specific_resistance_fOhm_m2": 0.905, "conductance_per_fOhm_m2": 0.5816, "perfect_crystal's_ballistic_conductance_per_fOhm_m2": 1.23, "percent_of_channels_reflected": 52.6, "program's_estimate_of_the_k_sum's_error_in_the_conductance_percent": 0.7}, "PBEsol": {"specific_resistance_fOhm_m2": 0.859, "conductance_per_fOhm_m2": 0.6065, "perfect_crystal's_ballistic_conductance_per_fOhm_m2": 1.27, "percent_of_channels_reflected": 52.1, "program's_estimate_of_the_k_sum's_error_in_the_conductance_percent": 0.7}, "LAK": {"specific_resistance_fOhm_m2": 0.971, "conductance_per_fOhm_m2": 0.551, "perfect_crystal's_ballistic_conductance_per_fOhm_m2": 1.19, "percent_of_channels_reflected": 53.5, "program's_estimate_of_the_k_sum's_error_in_the_conductance_percent": 0.7}}, "clean_boundary's_specific_resistance_fOhm_m2": {"r²SCAN": 0.666, "PBEsol": 0.636, "LAK": 0.703}, "added_resistance_fOhm_m2": {"r²SCAN": 0.239, "PBEsol": 0.223, "LAK": 0.268}, "added_as_percent_of_the_clean": {"r²SCAN": 36, "PBEsol": 35, "LAK": 38}, "agreement": "All 3 methods with a value have it raise the resistance, by 35% to 38%.", "in_r²SCAN": {"guest's_neighbours_within_1.25_times_its_shortest_bonds_A": {"Mo": [2.46, 2.46, 2.46, 2.46, 2.51, 2.51, 2.58, 2.58, 2.94]}, "widening_over_the_clean_boundary_A": -0.5, "grains'_slide_from_the_start_A": 1.19, "largest_change_in_a_distance_under_3.5_A_from_the_start_A": 1.17, "guest's_Bader_charge_e": -0.76}, "notes_on_the_results": {"doubts": ["From its start at the searched site the grains slid by 1.2 Å, and neighbours' distances changed by up to 1.2 Å. So the boundary has changed its form, and the added resistance includes that."]}}], "the_boundary": {"about": "In r²SCAN, for the clean boundary in the periodic bicrystal. A bond joins atoms within 3.8 Å. An atom is disturbed if its neighbours lie, as a root mean square, over a tenth of the shortest bond from their places in either grain.", "lattice_constants_A": [3.151, 3.151, 3.151], "energy_J_m2": 1.835, "excess_volume_A3_per_A2": 0.24, "repeat's_area_A2": 15.7, "the_boundary's_plane_is": "no mirror or glide plane", "disturbed_atoms_per_nm2": 31.9, "net_bonds_missing_per_nm2": 12.7, "shortest_distances_A": {"bicrystal": {"Mo–Mo": 2.53}, "bulk": {"Mo–Mo": 2.73}}}, "structure_at_6.37_guests_per_nm2": {"guest's_place_among_the_atoms_between_counted_from_0": 8, "repeat_in_the_plane_A": [[3.1508, 0.0, 0.0], [1.5754, 4.9818, 0.0]], "lower_crystal": {"fills_the_heights_below_A": 3.616, "vectors_A": [[3.1508, 0.0, 0.0], [-1.5754, 4.9818, 0.0], [-1.5754, 1.9927, 0.9964]], "atoms_A": [["Mo", 1.255, 3.516, 7.104]]}, "atoms_between_A": [["Mo", 1.253, 2.522, 4.109], ["Mo", 2.828, 4.515, 5.122], ["Mo", 2.828, 1.523, 6.112], ["Mo", 1.252, 3.511, 7.089], ["Mo", 1.251, 0.546, 8.118], ["Mo", 2.826, 2.498, 9.107], ["Mo", 4.401, 4.546, 9.99], ["Mo", 1.251, 1.321, 11.461], ["Ni", 2.826, 3.361, 11.466], ["Mo", 4.402, 4.548, 12.944], ["Mo", 2.827, 2.498, 13.825], ["Mo", 1.252, 0.548, 14.816], ["Mo", 1.252, 3.516, 15.844], ["Mo", 2.826, 1.531, 16.817], ["Mo", 2.826, 4.523, 17.812], ["Mo", 1.249, 2.529, 18.82], ["Mo", 2.824, 0.533, 19.815], ["Mo", 2.823, 3.523, 20.806], ["Mo", 1.247, 1.531, 21.809]], "upper_crystal": {"fills_the_heights_above_A": 22.307, "vectors_A": [[-3.1508, 0.0, 0.0], [1.5754, -4.9818, 0.0], [1.5754, -1.9927, 0.9964]], "atoms_A": [["Mo", 1.245, 2.526, 18.82]]}}, "run_times": ["r²SCAN relaxation between two leads, in our DFT code, 2 runs (33 atoms): 31 to 48 s each on 16 vCPUs (AMD EPYC).", "r²SCAN relaxation of a bicrystal and its third vector, in our DFT code (130 atoms): 15 s on one H100.", "r²SCAN relaxation of a bicrystal and its third vector, in our DFT code (130 atoms): 14 s on one H200.", "r²SCAN relaxation between two leads, in our DFT code, 2 runs (66 to 165 atoms): 13 to 30 s each on one H200.", "transmission in our DFT code, with no result as it passed its time limit, 2 runs: 7,204 s each on one H200.", "r²SCAN transmission in our DFT code, in which at least one calculation stopped for want of memory (245 atoms): 869 s on 32 vCPUs (AMD EPYC).", "r²SCAN transmission in our DFT code, 2 runs (98 to 245 atoms): 281 to 486 s each on one H200.", "PBEsol transmission in our DFT code, 2 runs (98 to 245 atoms): 251 to 2,933 s each on one H200.", "LAK transmission in our DFT code, in which at least one calculation stopped for want of memory (245 atoms): 883 s on 32 vCPUs (AMD EPYC).", "LAK transmission in our DFT code, 3 runs (49 to 245 atoms): 188 to 1,176 s each on one H200.", "r²SCAN transmission in our DFT code, 2 runs (49 atoms): 6,218 to 9,479 s each on 32 vCPUs (AMD EPYC).", "PBEsol transmission in our DFT code, 2 runs (49 atoms): 846 to 4,905 s each on 32 vCPUs (AMD EPYC).", "r²SCAN relaxation of a bicrystal and its third vector, in our DFT code, 4 runs (26 to 52 atoms): 22 to 93 s each on 16 vCPUs (AMD EPYC).", "PBEsol transmission in our DFT code (49 atoms): 135 s on one H100.", "LAK transmission in our DFT code (49 atoms): 11,656 s on 32 vCPUs (AMD EPYC)."]}